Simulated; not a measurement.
{"step": "CH3CH(CH3)C(CH3)CH3* → CH3C(CH3)C(CH3)CH3* + H*", "face": "Ru(0001)", "about": "Part of a network of reactions for the thermal atomic layer deposition of Ru on itself. The slab was cut from the crystal at rev-vdW-DF2's lattice (a = 2.711, c = 4.276 Å), and is 6.4 Å thick, with its lowest 50% of atoms held. In rev-vdW-DF2's tests of this slab with Cl, CO and an adatom, a finer k-mesh than the energies' moved an energy of adsorption by up to 0.01 eV (0.5%), a wider cell (where the site was the same) by 0.01 eV (0.6%), and more held layers by 0.07 eV (3.3%), where the percentages are of those energies' mean size.", "method": "Plane-wave PAW DFT in our DFT code. rev-vdW-DF2 made the structures and vibrations, from starts that learned potentials proposed, and r²SCAN+rVV10, optB88-vdW and RPBE are single points on those structures. optB88-vdW is close kin to rev-vdW-DF2, so their agreement shows little, and RPBE has no dispersion, so it binds large fragments too weakly. A star marks what is adsorbed. Each fragment is alone in its cell on a clean face, where a film that grows is crowded and rough. Energies are electronic, with no zero-point energy unless they say so. The slab is Ru64, with its lowest 32 atoms held, in a cell of 1.02 nm² by 25 Å, with a dipole correction. Its k-mesh is 2×2 shifted for structures and 3×3 shifted for energies, which are extrapolated from a Gaussian smearing of 0.2 eV. Each energy had a search for lower electronic states. rev-vdW-DF2's also tested for a magnet, and the other methods have spin only where it found one. Wavenumbers are with the slab held still, so by the reduced mass the stretch of a bond to one of its atoms is too low, by up to about half where that atom is much the lighter. Reactants and products are each at their lowest found, and apart, from runs that aren't among those timed here. Atoms count as bonded within 1.22 times the sum of their covalent radii plus 0.1 Å, and hollows of different stacking aren't told apart.", "search": "The learned potential PET-MAD began 18 scans and 40 guesses with the bonds half made, and refined the lowest, which it also tried at 24 other places. Another learned potential climbed from 32 copies of the lowest tops. A second search began from a low pose of CH3CH(CH3)C(CH3)CH3* that DFT had relaxed, and DFT also tried pulling that apart. DFT tried 2 of the lowest paths, and a lower one may exist. Moves between sites and conformers are taken to be faster than the step. One calculator jumped between all these structures, which is the likely cause of any warning on its trajectory's energy.", "known_errors": ["Against 15 barriers of small molecules on Ru, Rh, Ir and NiAl, derived from measurements (three are those of functionals that match molecular beams, one of them RPBE), the mean absolute error was 0.41 eV (46% of the mean size) in rev-vdW-DF2, 0.50 (55%) in r²SCAN+rVV10, 0.35 (39%) in optB88-vdW and 0.16 (18%) in RPBE. On average rev-vdW-DF2 put the 7 from the gas 0.56 eV (77%) too low, the 5 splittings on the surface 0.29 eV (31%) too low and the 3 recombinations 0.28 eV (22%) too high. In rev-vdW-DF2, 29 differences between them of over 0.2 eV (0.87 on average) were 58% off, and 86% had the right sign. So rev-vdW-DF2 missed our pass mark (0.2 eV and 25%, with differences under 50% off and 85% right in sign). RPBE met it. Trends between faces are barely tested. No measured case had a halogen, a precursor or a large ligand, or was on Mo or a silicide.", "A random 162 steps were searched again on PET-MAD alone, about three times as hard and from another seed. In rev-vdW-DF2 its top was over 0.1 eV lower (about 14% of a typical barrier) in 24, and that much higher in 11. Only 10 of the lower ones were converged saddles that lead to the products, and those were at most 0.5 eV lower.", "As a test of the program alone, VASP made r²SCAN+rVV10 single points on the same structures for 1099 steps of smaller fragments without spin. Its barriers differed from our DFT code's by a mean 0.004 eV (0.6% of their mean size), and by at most 0.03."], "outcome": "On the lowest proposed path DFT found no saddle, and its start relaxed straight to the products. The top is no stationary point: DFT relaxed it with its reacting coordinates held where PET-MAD's path was highest, and with springs on any other bond within the adsorbate that was about to part.", "top_above_the_reactants_eV": {"optB88-vdW": 0.26}, "reaction_energy_eV": {"rev-vdW-DF2": -0.49, "r²SCAN+rVV10": -0.6, "optB88-vdW": -0.41, "RPBE": -0.29, "range": "0.31 eV, 69% of their mean size (0.19 eV without RPBE)", "signs": "agree"}, "rates": {"about": "By transition-state theory, at kT/h over the highest in free energy of the top and the two sides, with no tunnelling, diffusion or count of equivalent paths. Where two fragments meet, a constant is per site, and is to be multiplied by both coverages. The adsorbate's atoms vibrate harmonically on a rigid slab, with imaginary modes and those under 50 cm⁻¹ raised to that, which understates the entropy of what is loosely bound.", "°C": [200, 300, 400], "forward": {"rev-vdW-DF2_zero_point_change_to_the_top_eV": -0.1, "rev-vdW-DF2_prefactor_over_the_top_at_300_°C_per_s": "1.9e+13", "log10_rate_constant_per_s": {"rev-vdW-DF2": [11.8, 12.1, 12.4], "r²SCAN+rVV10": [11.8, 12.1, 12.4], "optB88-vdW": [11.5, 11.8, 12.1], "RPBE": [11.8, 12.1, 12.4], "range": [0.3, 0.3, 0.3], "range_without_RPBE": [0.3, 0.3, 0.3]}}, "backward": {"rev-vdW-DF2_zero_point_change_to_the_top_eV": 0.03, "rev-vdW-DF2_prefactor_over_the_top_at_300_°C_per_s": "1.2e+13", "log10_rate_constant_per_s": {"rev-vdW-DF2": [5.0, 6.5, 7.5], "r²SCAN+rVV10": [3.9, 5.5, 6.7], "optB88-vdW": [5.5, 6.9, 7.9], "RPBE": [7.1, 8.2, 9.0], "range": [3.2, 2.7, 2.3], "range_without_RPBE": [1.6, 1.4, 1.2]}}}, "in_rev-vdW-DF2": {"apart": {"CH3CH(CH3)C(CH3)CH3*": "C to 1 Ru", "CH3C(CH3)C(CH3)CH3*": "C to 1 Ru (×2)", "H*": "H to 3 Ru"}, "along_the_path": {"top": {"eV_against_the_top_on_the_structures_mesh": 0.0, "parting_C10–H11_Å": 1.49, "bonded": "C to 1 Ru (×2); H to 2 Ru"}, "after": {"eV_against_the_top_on_the_structures_mesh": -0.31, "parting_C10–H11_Å": 2.22, "bonded": "H to 1 Ru; C to 1 Ru (×2); H to 3 Ru"}}, "at_the_top": {"bonds_to_the_slab_Å": {"C5–Ru(s)": [2.24], "C10–Ru(s)": [2.36], "H11–Ru(s)": [1.74, 2.01]}, "own_bonds_Å": {"C1–C5": 1.52, "C5–C6": 1.52, "C5–C10": 1.46, "C10–C12": 1.52, "C10–C16": 1.53}, "bader_charge_e": -0.15, "bader_charges_e": {"C1": -0.02, "C5": -0.09, "C6": 0.01, "C10": -0.05, "C12": 0.02, "C16": 0.02}, "work_function_eV": {"clean": 5.3, "with_it": 4.1}, "d_band_centre_of_the_bonded_atoms_when_clean_eV": -1.46, "largest_move_of_a_slab_atom_Å": 0.3, "wavenumbers_cm-1": "504i 44 58 80 140 174 184 211 238 269 272 287 342 375 408 431 442 546 606 723 852 902 914 963 965 985 1022 1054 1102 1129 1199 1318 1334 1343 1352 1366 1377 1394 1407 1413 1416 1433 1444 1458 1556 2692 2859 2883 2888 2910 2918 2945 2948 2991 2997 2999 3015", "structure_Å": "C1 0.00 0.00 2.72; H2 0.59 0.92 2.59; H3 0.49 -0.82 2.15; H4 0.12 -0.32 3.78; C5 -1.47 0.23 2.38; C6 -1.91 1.60 2.86; H7 -2.93 1.87 2.56; H8 -1.23 2.39 2.50; H9 -1.87 1.63 3.97; C10 -2.39 -0.88 2.58; H11 -3.03 -1.38 1.34; C12 -1.80 -2.20 3.07; H13 -1.54 -2.10 4.14; H14 -2.53 -3.02 2.97; H15 -0.88 -2.50 2.53; C16 -3.73 -0.60 3.25; H17 -4.37 -1.48 3.22; H18 -3.55 -0.34 4.31; H19 -4.27 0.24 2.79; Ru(s) -2.06 -0.37 0.30; Ru(s) -3.47 -2.80 -0.01"}}, "notes": ["Another path has a saddle in rev-vdW-DF2, at +0.31 eV from this top."], "run_times": ["a search for a fragment's poses with the learned potential PET-MAD (83 atoms): 191 s on 16 vCPUs (AMD EPYC).", "a search for a step's saddles with the learned potential PET-MAD, 2 runs (83 atoms): 537 to 600 s each on 16 vCPUs (Intel Xeon).", "rev-vdW-DF2 search for a saddle and its ends in our DFT code, with the learned potential PET-MAD choosing the steps, 4 runs (83 atoms): 162 to 1,333 s each on 16 vCPUs (AMD EPYC, Intel Xeon).", "rev-vdW-DF2 relaxation of a slab in our DFT code (64 atoms): 29 s on 16 vCPUs (AMD EPYC).", "rev-vdW-DF2 single point on a slab in our DFT code, with a search for lower electronic states, 3 runs (64 to 83 atoms): 18 to 319 s each on 16 vCPUs (AMD EPYC).", "r²SCAN+rVV10 single point on a slab in our DFT code, with a search for lower electronic states, 2 runs (64 to 83 atoms): 115 to 136 s each on 16 vCPUs (AMD EPYC).", "optB88-vdW single point on a slab in our DFT code, with a search for lower electronic states, 2 runs (64 to 83 atoms): 35 to 49 s each on 16 vCPUs (AMD EPYC).", "RPBE single point on a slab in our DFT code, with a search for lower electronic states, 2 runs (64 to 83 atoms): 31 to 47 s each on 16 vCPUs (AMD EPYC).", "searches for saddles and their ends with a learned potential, and not DFT (83 atoms): 16 s on one shared H100.", "rev-vdW-DF2 force constants of an adsorbate by finite differences in our DFT code, 4 runs (83 atoms): 289 to 484 s each on 16 vCPUs (AMD EPYC)."]}